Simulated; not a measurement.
{"formula": "Ba3Ag4Au2", "space_group": "C2/m", "property": "Mössbauer parameters", "of": {"nucleus": "197Au"}, "method": {"name": "r²SCAN", "program": "dft", "known_error": "Those of linear gold(I) were 11 to 38% too small, and those of square-planar gold(III) up to 1.9 mm/s off, most of all where the measured one is near zero."}, "notes": ["Spin–orbit coupling is left out, which can move the gradients at and beside Au. In our tests it moved some heavy elements' by next to nothing, and Bi's in Bi₂Se₃ by over half.", "The line was fitted to shifts from −1.47 to +2.45 mm/s, so one outside that range may be further off."], "values": {"sites": {"Au": {"isomer_shift_mm_per_s": null, "quadrupole_splitting_mm_per_s": 2.49, "Vzz_1e21_V_per_m2": 23.5, "asymmetry": 0.03, "Vzz_axis": "at 90° to its shortest bond (to Ag)"}}}, "structure": {"cell": {"a": 12.045, "b": 4.83, "c": 9.442, "beta": 106.98}, "sites": [["Ba", "2a", 0, 0, 0], ["Ba", "4i", 0.3303, 0, 0.3374], ["Ag", "4i", 0.051, 0, 0.3863], ["Ag", "4i", 0.2767, 0, 0.9439], ["Au", "4i", 0.3911, 0, 0.7242]], "relaxed_in": "r²SCAN", "starting_structure": "a calculated one from the Alexandria database"}, "ground_state": {"method": "r²SCAN", "program": "dft", "energy_above_hull_meV_per_atom": 0, "magnetic_order": "none"}, "notes_on_the_results": {"notes": ["The parameters are for atoms at rest. Velocities are for the γ ray of 77.3 keV. The splitting has the sign of eQVzz, for the ground level's tabulated quadrupole moment Q of +547 mb (Stone, IAEA, INDC(NDS)-0833, 2021).", "At Au the isomer shift comes out as +5.86 mm/s.", "By Löwdin's projections in the DFT code, Au's d orbitals hold 9.76 electrons, and dxy + dx²−y² − (dxz + dyz)/2 − dz² is −0.01, with z along the axis of Vzz. These counts move charge from anions to cations, so they compare only between sites with like neighbours, and to about 0.03 electron. A positive imbalance makes Vzz more positive, but uneven p orbitals, which aren't counted, often outweigh it.", "The isomer shift is against a source in Pt, from the density at the nucleus by a straight line that is fitted to the measured shifts of 12 sites. It misses those by nearly a fifth of their range, so the shift isn't given as a value."]}, "run_times": {"this_property": ["r²SCAN single point with electric field gradients (9 atoms, 1,600 k-points): 1.7 min on 16 vCPUs (Intel Xeon).", "r²SCAN single point with electric field gradients on a coarser k-mesh as a check (9 atoms, 768 k-points): 4.3 min on 4 vCPUs (Intel Xeon).", "r²SCAN single point (9 atoms, 384 k-points): 20 s on 16 vCPUs (AMD EPYC).", "Together these used 49 vCPU-minutes."]}}